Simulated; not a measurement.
{"material": "amorphous Si₇₈Ge₁₂Al₁₀ oxide", "family": "silicate glasses and oxynitrides", "design": {"base": "Si", "second": "Al", "second_percent": 10, "third": "Ge", "third_percent": 12, "fourth": null, "fourth_percent": 0, "nitrogen": 0}, "nominal_atomic_percent": {"Al": 3.39, "Ge": 4.07, "O": 66.1, "Si": 26.44}, "method": "One cell of this glass, which learned potentials quenched from the melt and DFT then relaxed. One cell's values scatter about the glass's. Springs kept the hot anions from pairing. So fast a quench leaves more disorder than a real glass has, and the composition may really crystallise or unmix. VASP then calculated the cells in r²SCAN+rVV10 at one k-point, without spin. A learned potential proposes how the ions follow a strain or a field, and directions in which it slides are pinned. That can leave one cell's modulus a fifth too high. The moduli are Voigt's averages, an upper bound. Neighbours are counted within 1.32 times the cation's usual distance to its three nearest anions, and their means are over the cations. The mean bond length averages each kind of bond's median. The formation energy is from the elements' crystals and molecules, with no correction. The electrons' responses are plain r²SCAN's. The spectrum is of independent electrons on a finer mesh, with the empty bands raised by HSE06's shift. Tauc's line is fitted where α is 30,000 to 200,000 per cm, and no gap is given where it ends well below the cells' lowest transitions. The index is at 633 nm, from ε∞ in a finite field, with that spectrum's dispersion.", "check_against_measurements": {"summary": "Against measurements on dense films and bulk glasses of oxides and oxynitrides, this method's mean error, and its root-mean-square error in a change, were: density 1% low and 5% (45 cases); Young's modulus 18% low and 21% (29 cases); index 1% high and 3% (34 cases); dielectric constant κ 3% low and 37% (76 cases); Tauc gap 13% low and 23% (31 cases, and 1 with no value). Over amorphous materials of all sorts, they were 1% high and 2% for 50 bond lengths, and 1% high and 13% for 53 coordination numbers. No formation energy or thermal conductivity was compared.", "properties": {"density": {"bar": "met", "least_change_taken_as_resolved": "12%"}, "Young's modulus": {"bar": "missed, with an error in a change of 21% (23% among films), against a bar of 11% and 64% for predicting no change", "least_change_taken_as_resolved": "26%"}, "refractive index": {"bar": "missed, with an error in a change of 4.1% among films, against a bar of 3.5% and 19% for predicting no change", "least_change_taken_as_resolved": "7%"}, "dielectric constant κ": {"bar": "missed, with an error in a change of 37% (45% among films), against a bar of 15% and 90% for predicting no change", "least_change_taken_as_resolved": "57%"}, "Tauc gap": {"bar": "missed, with an error in a change of 23%, against a bar of 9% and 39% for predicting no change", "least_change_taken_as_resolved": "26%"}, "mean bond length": {"bar": "missed, with an error in a change of 2.7% among films, against a bar of 2% and 22% for predicting no change", "least_change_taken_as_resolved": "4%"}, "mean coordination number": {"bar": "missed, with an error in a change of 13% (15% among films), against a bar of 10% and 69% for predicting no change", "least_change_taken_as_resolved": "17%"}}}, "atoms_in_the_cell": {"Al": 2, "Ge": 5, "O": 67, "Si": 27}, "density_g_per_cm3": 2.37, "youngs_modulus_gpa": 60.592, "mean_coordination": 3.971, "mean_bond_length_angstrom": 1.643, "formation_energy_ev_per_atom": -2.792, "bulk_modulus_gpa": 30.863, "shear_modulus_gpa": 25.832, "failures": [], "structure_from_the_learned_potential": {"cubic_cell_side_angstrom": 11.659, "positions_angstrom": {"Al": [[6.799, 10.907, 0.914], [10.248, 1.876, 3.6]], "Ge": [[0.051, 7.147, 2.303], [9.033, 11.042, 6.441], [0.263, 7.227, 5.387], [9.382, 3.458, 0.997], [8.634, 3.286, 9.761]], "O": [[2.427, 10.101, 10.079], [5.771, 0.831, 7.567], [8.305, 4.667, 1.681], [7.309, 2.559, 8.907], [10.238, 6.229, 2.3], [4.069, 2.699, 0.517], [10.31, 2.441, 1.97], [8.549, 5.023, 9.648], [2.713, 3.282, 7.33], [11.018, 8.231, 6.467], [1.425, 6.064, 2.336], [0.782, 6.101, 11.401], [10.145, 7.008, 10.485], [6.551, 5.24, 7.083], [1.167, 1.513, 6.022], [1.412, 10.702, 5.53], [1.437, 3.544, 0.079], [11.566, 8.184, 0.887], [7.637, 7.526, 9.92], [10.106, 2.651, 8.979], [8.633, 7.47, 5.552], [7.245, 9.551, 11.653], [1.121, 2.201, 8.978], [9.216, 4.32, 6.827], [3.45, 9.105, 5.771], [8.248, 7.173, 0.702], [10.532, 4.332, 0.005], [1.9, 6.965, 5.919], [7.799, 4.981, 4.846], [2.464, 8.332, 8.112], [11.106, 5.677, 5.409], [6.117, 0.806, 4.252], [3.182, 3.795, 9.902], [5.885, 0.596, 0.367], [3.371, 5.176, 0.549], [5.693, 7.39, 0.008], [3.714, 11.611, 4.71], [4.23, 0.814, 2.357], [0.235, 4.548, 9.491], [8.055, 10.774, 5.026], [7.403, 11.009, 2.484], [4.821, 10.916, 9.553], [8.369, 0.634, 7.447], [0.17, 7.994, 3.819], [3.33, 0.328, 11.591], [3.599, 7.425, 1.617], [11.463, 0.654, 3.94], [4.137, 2.579, 4.227], [3.22, 7.669, 10.599], [3.678, 1.456, 8.998], [0.109, 3.665, 7.0], [7.14, 2.757, 6.33], [4.495, 4.776, 5.537], [8.462, 2.665, 11.375], [4.357, 9.615, 0.219], [9.292, 6.967, 8.009], [8.63, 1.352, 3.837], [3.623, 5.039, 3.122], [8.919, 9.515, 7.291], [10.548, 3.183, 4.746], [4.312, 6.893, 7.039], [6.069, 6.916, 5.128], [2.019, 3.889, 4.944], [10.71, 11.508, 6.334], [7.794, 6.895, 3.125], [0.657, 8.276, 9.964], [3.466, 11.208, 7.26]], "Si": [[4.21, 7.977, 0.204], [7.198, 7.966, 11.42], [5.339, 5.96, 6.224], [3.011, 10.672, 5.801], [11.559, 3.215, 8.672], [3.757, 10.675, 10.776], [7.573, 0.175, 3.859], [9.438, 8.055, 6.834], [8.655, 6.234, 1.932], [10.532, 4.263, 5.871], [1.566, 3.029, 6.222], [8.904, 6.601, 9.526], [3.051, 3.762, 11.526], [2.694, 2.683, 8.839], [4.575, 1.049, 3.907], [7.649, 4.285, 6.307], [0.343, 4.581, 11.131], [2.988, 5.941, 1.927], [4.47, 0.24, 8.303], [11.56, 7.428, 11.088], [4.43, 1.145, 0.801], [3.581, 4.078, 4.421], [3.039, 7.839, 6.698], [2.211, 8.559, 9.672], [7.151, 1.672, 7.553], [7.592, 6.605, 4.674], [0.312, 0.238, 5.383]]}}, "structure_relaxed_by_dft": {"cubic_cell_side_angstrom": 11.634, "positions_angstrom": {"Al": [[6.797, 10.897, 0.896], [10.247, 1.866, 3.59]], "Ge": [[0.039, 7.132, 2.297], [9.021, 11.019, 6.432], [0.261, 7.211, 5.381], [9.358, 3.44, 0.998], [8.608, 3.271, 9.739]], "O": [[2.403, 10.094, 10.062], [5.765, 0.804, 7.531], [8.269, 4.64, 1.686], [7.278, 2.555, 8.879], [10.21, 6.193, 2.28], [4.071, 2.715, 0.529], [10.312, 2.436, 1.961], [8.506, 5.007, 9.625], [2.717, 3.278, 7.308], [11.005, 8.221, 6.468], [1.415, 6.049, 2.351], [0.763, 6.091, 11.396], [10.105, 6.986, 10.463], [6.546, 5.228, 7.084], [1.182, 1.503, 6.003], [1.411, 10.659, 5.52], [1.432, 3.539, 0.09], [11.523, 8.179, 0.887], [7.602, 7.512, 9.883], [10.086, 2.641, 8.962], [8.636, 7.47, 5.525], [7.228, 9.53, 11.627], [1.129, 2.188, 8.957], [9.199, 4.293, 6.825], [3.459, 9.068, 5.752], [8.214, 7.139, 0.686], [10.487, 4.311, 11.611], [1.901, 6.937, 5.903], [7.793, 4.981, 4.841], [2.453, 8.327, 8.09], [11.076, 5.661, 5.397], [6.113, 0.805, 4.25], [3.179, 3.795, 9.881], [5.887, 0.61, 0.35], [3.358, 5.188, 0.545], [5.663, 7.377, 0.01], [3.709, 11.574, 4.696], [4.238, 0.806, 2.345], [0.246, 4.543, 9.467], [8.051, 10.749, 5.01], [7.4, 11.004, 2.464], [4.812, 10.879, 9.534], [8.366, 0.648, 7.427], [0.149, 7.987, 3.816], [3.327, 0.352, 11.556], [3.579, 7.428, 1.632], [11.447, 0.637, 3.924], [4.124, 2.568, 4.223], [3.19, 7.663, 10.585], [3.693, 1.458, 8.974], [0.114, 3.651, 6.987], [7.115, 2.75, 6.302], [4.499, 4.764, 5.526], [8.432, 2.64, 11.354], [4.333, 9.608, 0.232], [9.269, 6.937, 7.981], [8.624, 1.361, 3.832], [3.627, 5.031, 3.115], [8.898, 9.497, 7.29], [10.545, 3.158, 4.744], [4.301, 6.866, 7.049], [6.062, 6.912, 5.137], [2.014, 3.893, 4.928], [10.697, 11.49, 6.33], [7.77, 6.887, 3.112], [0.634, 8.255, 9.931], [3.452, 11.175, 7.246]], "Si": [[4.184, 7.97, 0.212], [7.168, 7.944, 11.386], [5.333, 5.946, 6.227], [3.011, 10.633, 5.786], [11.54, 3.203, 8.657], [3.739, 10.661, 10.755], [7.569, 0.182, 3.849], [9.423, 8.042, 6.825], [8.624, 6.21, 1.922], [10.512, 4.244, 5.864], [1.567, 3.024, 6.202], [8.87, 6.581, 9.498], [3.046, 3.767, 11.505], [2.702, 2.678, 8.817], [4.571, 1.041, 3.899], [7.636, 4.274, 6.297], [0.334, 4.572, 11.112], [2.978, 5.937, 1.933], [4.467, 0.227, 8.281], [11.516, 7.418, 11.066], [4.433, 1.159, 0.794], [3.579, 4.071, 4.411], [3.036, 7.812, 6.688], [2.185, 8.552, 9.647], [7.131, 1.667, 7.525], [7.582, 6.606, 4.665], [0.323, 0.229, 5.372]]}}, "run_times": ["melt and quench on the learned potential PET-MAD-S 1.6 (with VASP's single points, to correct its pressure), 6 runs (98 to 103 atoms): 6,969 to 9,089 s each on 4 vCPUs (AMD EPYC).", "r²SCAN+rVV10 relaxation in VASP, 6 runs (98 to 103 atoms): 753 to 32,972 s each on 16 vCPUs (AMD EPYC, Intel Xeon).", "r²SCAN response to a field in VASP, 4 runs (98 to 103 atoms): 988 to 2,017 s each on 16 vCPUs (AMD EPYC, Intel Xeon).", "r²SCAN response to a field in VASP (again, by damped steps, as the Born charges had missed their sum rule), 2 runs (100 to 103 atoms): 1,778 to 2,404 s each on 16 vCPUs (AMD EPYC).", "r²SCAN+rVV10 force constants in VASP, 3 runs (100 to 103 atoms): 1,055 to 1,349 s each on 16 vCPUs (AMD EPYC, Intel Xeon).", "r²SCAN+rVV10 elastic constants in VASP, 5 runs (98 to 103 atoms): 1,259 to 3,485 s each on 16 vCPUs (AMD EPYC, Intel Xeon).", "HSE06 levels in VASP, 4 runs (98 to 103 atoms): 169 to 257 s each on 16 vCPUs (AMD EPYC).", "r²SCAN optical spectrum in VASP, 4 runs (98 to 103 atoms): 501 to 720 s each on 16 vCPUs (AMD EPYC, Intel Xeon).", "r²SCAN response to a field in VASP (again, by damped steps, as the Born charges had missed their sum rule), with no result: 4,020 s on 16 vCPUs (AMD EPYC)."]}